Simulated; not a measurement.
{"formula": "Sc8GaSn2", "space_group": "C2/m", "property": "plasma frequency and Fermi velocity", "method": {"name": "r²SCAN", "program": "The DFT code and BoltzTraP2 26.3.1", "known_error": "In our tests on 28 metals, its plasma frequencies missed the measured ones by 13% in the median and were mostly too high, most of all in the magnets Fe and FeSn, at 1.7 and 2.6 times the measured."}, "notes": ["BoltzTraP2 interpolated the bands from 614 irreducible k-points. The sums over the Fermi surface are at 300 K, without spin–orbit coupling. The plasma frequency is Drude's, unscreened. All electrons are taken to have one mean free path λ, which isn't calculated. Correlations that make electrons heavier are left out.", "These are the figures of the magnetic order that is given, and can change much with that order."], "caution": "The crystal's structure or ground state is in some doubt; see the notes after the results.", "structure": {"cell": {"a": 18.086, "b": 4.751, "c": 6.188, "beta": 106.07}, "sites": [["Sc", "4i", 0.089, 0, 0.4668], ["Sc", "4i", 0.1518, 0, 0.0069], ["Sc", "4i", 0.2792, 0, 0.6775], ["Sc", "4i", 0.4817, 0, 0.2243], ["Ga", "2a", 0, 0, 0], ["Sn", "4i", 0.3227, 0, 0.2503]], "relaxed_in": "r²SCAN", "starting_structure": "a calculated one from the Alexandria database"}, "values": {"plasma_frequency_eV": 1.58, "rms_fermi_velocity_1e5_m_per_s": 1.6, "resistivity_times_mean_free_path_1e-16_ohm_m2": 34.9, "lowest_plasma_frequency_eV": 1.38, "highest_plasma_frequency_eV": 1.76, "resistivity_times_mean_free_path_along_best_axis_1e-16_ohm_m2": 28.7, "resistivity_times_mean_free_path_along_worst_axis_1e-16_ohm_m2": 43.0, "spin_polarisation_of_current_percent": 10}, "ground_state": {"method": "r²SCAN", "program": "dft", "energy_above_hull_meV_per_atom": 115, "magnetic_order": "ferromagnetic", "kind_of_order_is_decided_in_this_method": false}, "notes_on_the_results": {"notes": ["The plasma frequency is 1.76 eV along b, 1.57 at 9° from a and 1.38 at 9° from the normal to the ab plane, with a root mean square of 1.58.", "The resistivity times λ is 28.7 × 10⁻¹⁶ Ω m² along b, 35.9 at 14° from a and 43.0 at 14° from the normal to the ab plane, with a harmonic mean of 34.9.", "The mean plasma frequency is 1.17 eV for the majority spin and 1.06 eV for the minority spin, which add in squares. In these sums the two spins have 0.61 and 0.25 states per eV and atom, with root-mean-square velocities of 1.41 and 1.99 × 10⁵ m/s. With one relaxation time, the current's spin polarisation is 10%, in favour of the majority spin.", "The remaining notes are on the crystal's structure and ground state.", "The magnetic order is undecided, since the lowest states are too close to rank with confidence. DFT often gives a metal weak moments that the real one lacks, so this one's may not be real."]}, "run_times": {"this_property": ["r²SCAN single point with band energies, 5 runs (11 atoms, 576 k-points, spin-polarised): from 33 s (bands at 86 k-points) to 3.1 min (bands at 614 k-points) on 16 vCPUs, summing to 7.8 min.", "BoltzTraP2, band interpolation and Boltzmann transport, 3 runs (11 atoms, 16 bands): from 5 s (86 irreducible k-points) to 6 s (614 irreducible k-points) on 4 vCPUs (AMD EPYC), summing to 17 s.", "Together these used 2.1 vCPU-hours."]}}